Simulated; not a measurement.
{"formula": "Zr4Ti2Sn3C3", "space_group": "C2/c", "property": "electric field gradients and quadrupole couplings", "method": {"name": "r²SCAN", "program": "dft", "known_error": "In our tests on 74 crystals, 83 quadrupole couplings of various elements lay typically 10% from the measured ones, and within 25% four times in five, though small ones can be far off."}, "notes": ["The gradients are for atoms at rest. Vzz is the tensor's principal value of largest size. A coupling is the size of eQVzz/h, for the isotope's tabulated quadrupole moment Q (Stone, IAEA, INDC(NDS)-0833, 2021). A site's number counts its element's sites in the structure's order.", "Spin–orbit coupling is left out, which can move the gradients at and beside Sn. In our tests it moved some heavy elements' by next to nothing, and Bi's in Bi₂Se₃ by over half."], "structure": {"cell": {"a": 9.951, "b": 5.743, "c": 14.688, "beta": 103.01}, "sites": [["Zr", "8f", 0.1124, 0.0821, 0.0867], ["Zr", "8f", 0.2205, 0.0836, 0.4132], ["Ti", "8f", 0.0579, 0.4165, 0.9224], ["Sn", "4e", 0, 0.895, 0.25], ["Sn", "8f", 0.1558, 0.4278, 0.2496], ["C", "4c", 0.25, 0.25, 0], ["C", "8f", 0.0805, 0.2586, 0.5]], "relaxed_in": "r²SCAN", "starting_structure": "a calculated one from the Open Quantum Materials Database"}, "values": {"sites": {"Zr1": {"Vzz_1e21_V_per_m2": 3.53, "asymmetry": 0.16, "isotope": "91Zr", "quadrupole_coupling_size_MHz": 15.0, "highest_NQR_line_MHz": 4.49}, "Zr2": {"Vzz_1e21_V_per_m2": 3.51, "asymmetry": 0.17, "isotope": "91Zr", "quadrupole_coupling_size_MHz": 14.9, "highest_NQR_line_MHz": 4.46}, "Ti": {"Vzz_1e21_V_per_m2": 2.65, "asymmetry": 0.18, "Vzz_axis": "at 62° to its shortest bond (to C)", "isotope": "49Ti", "quadrupole_coupling_size_MHz": 15.8, "highest_NQR_line_MHz": 3.38}, "Sn1": {"Vzz_1e21_V_per_m2": -29.1, "asymmetry": 0.03}, "Sn2": {"Vzz_1e21_V_per_m2": -29.4, "asymmetry": 0.03}, "C1": {"Vzz_1e21_V_per_m2": 0.31, "asymmetry": 0.14}, "C2": {"Vzz_1e21_V_per_m2": 0.13, "asymmetry": 0.54}}}, "ground_state": {"method": "r²SCAN", "program": "dft", "energy_above_hull_meV_per_atom": 24, "magnetic_order": "none"}, "notes_on_the_results": {"notes": ["At Zr1, Zr2, Sn1, Sn2, C1 and C2, a coarser mesh of k-points may change the gradient by up to a quarter, or by 0.04 × 10²¹ V/m² where it is small."]}, "run_times": {"this_property": ["r²SCAN single point with electric field gradients, 2 runs (24 atoms): 44 s (243 k-points) and 53 s (484 k-points) on 16 vCPUs (Intel Xeon)."]}}